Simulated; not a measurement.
{"step": "H2O* → OH* + H*", "face": "Mo(111)", "about": "Part of a network of reactions for the thermal atomic layer deposition of Mo on itself. The slab was cut from the crystal at rev-vdW-DF2's lattice (a = 3.149 Å), and is 9.7 Å thick, with its lowest 50% of atoms held. In rev-vdW-DF2 its surface energy is 8% above that of the lowest face that was tried, (110). In rev-vdW-DF2's tests of this slab with Cl, CO and an adatom, a finer k-mesh than the energies' moved an energy of adsorption by up to 0.03 eV (1.5%), a wider cell (where the site was the same) by 0.010 eV (0.6%), and more held layers by 0.06 eV (3.7%), where the percentages are of those energies' mean size.", "method": "Plane-wave PAW DFT in our DFT code. rev-vdW-DF2 made the structures and vibrations, from starts that learned potentials proposed, and r²SCAN+rVV10, optB88-vdW and RPBE are single points on those structures. optB88-vdW is close kin to rev-vdW-DF2, so their agreement shows little, and RPBE has no dispersion, so it binds large fragments too weakly. A star marks what is adsorbed. Each fragment is alone in its cell on a clean face, where a film that grows is crowded and rough. Energies are electronic, with no zero-point energy unless they say so. The slab is Mo84, with its lowest 42 atoms held, in a cell of 1.20 nm² by 25 Å, with a dipole correction. Its k-mesh is 2×2 shifted for structures and 3×3 shifted for energies, which are extrapolated from a Gaussian smearing of 0.2 eV. Each energy had a search for lower electronic states. rev-vdW-DF2's also tested for a magnet, and the other methods have spin only where it found one. Wavenumbers are with the slab held still, so by the reduced mass the stretch of a bond to one of its atoms is too low, by up to about half where that atom is much the lighter. Reactants and products are each at their lowest found, and apart, from runs that aren't among those timed here. Free molecules and solids were relaxed in rev-vdW-DF2 too, in cells and meshes of their own, and each method has one cutoff for them and the slab. Atoms count as bonded within 1.22 times the sum of their covalent radii plus 0.1 Å, and hollows of different stacking aren't told apart.", "search": "The learned potential PET-MAD began 18 scans and 40 guesses with the bonds half made, and refined the lowest, which it also tried at 24 other places. Another learned potential climbed from 32 copies of the lowest tops. DFT tried 4 of the lowest paths, and a lower one may exist. Moves between sites and conformers are taken to be faster than the step. One calculator jumped between all these structures, which is the likely cause of any warning on its trajectory's energy.", "known_errors": ["Against 15 barriers of small molecules on Ru, Rh, Ir and NiAl, derived from measurements (three are those of functionals that match molecular beams, one of them RPBE), the mean absolute error was 0.41 eV (46% of the mean size) in rev-vdW-DF2, 0.50 (55%) in r²SCAN+rVV10, 0.35 (39%) in optB88-vdW and 0.16 (18%) in RPBE. On average rev-vdW-DF2 put the 7 from the gas 0.56 eV (77%) too low, the 5 splittings on the surface 0.29 eV (31%) too low and the 3 recombinations 0.28 eV (22%) too high. In rev-vdW-DF2, 29 differences between them of over 0.2 eV (0.87 on average) were 58% off, and 86% had the right sign. So rev-vdW-DF2 missed our pass mark (0.2 eV and 25%, with differences under 50% off and 85% right in sign). RPBE met it. Trends between faces are barely tested. No measured case had a halogen, a precursor or a large ligand, or was on Mo or a silicide.", "A random 162 steps were searched again on PET-MAD alone, about three times as hard and from another seed. In rev-vdW-DF2 its top was over 0.1 eV lower (about 14% of a typical barrier) in 24, and that much higher in 11. Only 10 of the lower ones were converged saddles that lead to the products, and those were at most 0.5 eV lower.", "As a test of the program alone, VASP made r²SCAN+rVV10 single points on the same structures for 1099 steps of smaller fragments without spin. Its barriers differed from our DFT code's by a mean 0.004 eV (0.6% of their mean size), and by at most 0.03."], "outcome": "The top is a saddle that was converged on DFT's forces, with a negative curvature along its mode. DFT relaxations from its two sides gave the structures before and after it. Those could stop at 0.05 eV/Å, so either may be a shelf and no true minimum.", "top_above_the_reactants_eV": {"rev-vdW-DF2": 0.47, "r²SCAN+rVV10": 0.54, "optB88-vdW": 0.47, "RPBE": 0.56, "range": "0.09 eV, 18% of their mean size (0.07 eV without RPBE)"}, "top_above_the_free_molecule_eV": {"rev-vdW-DF2": -0.3, "r²SCAN+rVV10": -0.36, "optB88-vdW": -0.3, "RPBE": 0.15, "range": "0.51 eV, 184% of their mean size (0.06 eV without RPBE)", "signs": "differ, but only by RPBE's"}, "reaction_energy_eV": {"rev-vdW-DF2": -1.06, "r²SCAN+rVV10": -1.2, "optB88-vdW": -1.12, "RPBE": -0.94, "range": "0.26 eV, 24% of their mean size (0.14 eV without RPBE)", "signs": "agree"}, "rates": {"about": "By transition-state theory, at kT/h over the highest in free energy of the top and the two sides, with no tunnelling, diffusion or count of equivalent paths. Where two fragments meet, a constant is per site, and is to be multiplied by both coverages. The adsorbate's atoms vibrate harmonically on a rigid slab, with imaginary modes and those under 50 cm⁻¹ raised to that, which understates the entropy of what is loosely bound.", "°C": [200, 300, 400], "forward": {"rev-vdW-DF2_zero_point_change_to_the_top_eV": -0.18, "rev-vdW-DF2_prefactor_over_the_top_at_300_°C_per_s": "2.0e+12", "log10_rate_constant_per_s": {"rev-vdW-DF2": [9.2, 9.8, 10.2], "r²SCAN+rVV10": [8.5, 9.2, 9.7], "optB88-vdW": [9.2, 9.8, 10.2], "RPBE": [8.2, 9.0, 9.5], "range": [1.0, 0.8, 0.7], "range_without_RPBE": [0.7, 0.6, 0.5]}}, "backward": {"rev-vdW-DF2_zero_point_change_to_the_top_eV": -0.06, "rev-vdW-DF2_prefactor_over_the_top_at_300_°C_per_s": "1.5e+13", "log10_rate_constant_per_s": {"rev-vdW-DF2": [-2.5, 0.3, 2.2], "r²SCAN+rVV10": [-4.7, -1.5, 0.7], "optB88-vdW": [-3.1, -0.2, 1.8], "RPBE": [-2.2, 0.5, 2.5], "range": [2.5, 2.0, 1.8], "range_without_RPBE": [2.2, 1.8, 1.5]}}, "from_the_gas": {"about": "Of an ideal gas that is trapped at every collision, and then either leaves or takes this step, on 15 sites a nm².", "collisions_per_site_and_s_at_10_Pa": [19000.0, 17000.0, 16000.0], "log10_chance_per_collision": {"rev-vdW-DF2": [0.0, 0.0, -0.1], "r²SCAN+rVV10": [0.0, 0.0, 0.0], "optB88-vdW": [0.0, 0.0, -0.1], "RPBE": [-3.0, -2.9, -2.7], "range": [3.0, 2.9, 2.7], "range_without_RPBE": [0.0, 0.0, 0.1]}}}, "in_rev-vdW-DF2": {"apart": {"H2O*": "O to 1 Mo", "H*": "H to 2 Mo", "OH*": "O to 2 Mo"}, "along_the_path": {"before": {"eV_against_the_top_on_the_structures_mesh": -0.43, "parting_O1–H2_Å": 0.99, "bonded": "O to 1 Mo"}, "top": {"eV_against_the_top_on_the_structures_mesh": 0.0, "parting_O1–H2_Å": 1.32, "bonded": "O to 1 Mo; H to 1 Mo"}, "after": {"eV_against_the_top_on_the_structures_mesh": -1.42, "parting_O1–H2_Å": 3.2, "bonded": "O to 1 Mo; H to 2 Mo"}}, "at_the_top": {"bonds_to_the_slab_Å": {"O1–Mo(s)": [2.12], "H2–Mo(s)": [2.08]}, "own_bonds_Å": {"O1–H3": 0.98}, "bader_charge_e": -0.47, "bader_charges_e": {"O1": -1.09, "H2": 0.09, "H3": 0.54}, "work_function_eV": {"clean": 4.27, "with_it": 4.2}, "d_band_centre_of_the_bonded_atoms_when_clean_eV": -0.15, "largest_move_of_a_slab_atom_Å": 0.09, "wavenumbers_cm-1": "1384i 82 162 355 401 550 941 989 3586", "structure_Å": "O1 0.00 0.00 1.78; H2 1.13 0.21 1.14; H3 0.15 -0.80 2.33; Mo(s) -1.25 -0.23 0.08; Mo(s) 1.34 -0.72 -0.71"}}, "notes": ["No barrier was sought between the gas and its adsorbed state."], "run_times": ["a search for a fragment's poses with the learned potential PET-MAD (87 atoms): 173 s on 16 vCPUs (AMD EPYC).", "a search for a step's saddles with the learned potential PET-MAD (87 atoms): 874 s on 16 vCPUs (Intel Xeon).", "rev-vdW-DF2 search for a saddle and its ends in our DFT code, with the learned potential PET-MAD choosing the steps, 2 runs (87 atoms): 807 to 4,726 s each on 16 vCPUs (AMD EPYC, Intel Xeon).", "rev-vdW-DF2 relaxation of a slab in our DFT code (84 atoms): 71 s on 16 vCPUs (Intel Xeon).", "rev-vdW-DF2 single point on a slab in our DFT code, with a search for lower electronic states, 3 runs (84 to 87 atoms): 55 to 1,569 s each on 16 vCPUs (AMD EPYC, Intel Xeon).", "r²SCAN+rVV10 single point on a slab in our DFT code, with a search for lower electronic states, 2 runs (84 to 87 atoms): 183 to 272 s each on 16 vCPUs (AMD EPYC).", "optB88-vdW single point on a slab in our DFT code, with a search for lower electronic states, 2 runs (84 to 87 atoms): 81 to 94 s each on 16 vCPUs (AMD EPYC, Intel Xeon).", "RPBE single point on a slab in our DFT code, with a search for lower electronic states, 2 runs (84 to 87 atoms): 121 to 168 s each on 16 vCPUs (Intel Xeon).", "searches for saddles and their ends with a learned potential, and not DFT (87 atoms): 14 s on one shared H100.", "rev-vdW-DF2 force constants of an adsorbate by finite differences in our DFT code (87 atoms): 479 s on 16 vCPUs (AMD EPYC)."]}